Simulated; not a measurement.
{"material": "amorphous Y₀.₈Ti₀.₂O₁.₁₆N₀.₂₉ on GaN", "family": "amorphous insulators on GaN and silicon carbide", "design": {"channel": "GaN", "host": "Y", "guest": "Ti", "share": 0.2, "nitrogen": 0.2}, "what": "one cell of amorphous Y₀.₈Ti₀.₂O₁.₁₆N₀.₂₉", "formula": "Ti8Y32N12O46", "method": "Quenched from the melt with the learned potential PET-MAD, which also gave the vibrations, and relaxed with its cell in r²SCAN (our DFT code). The gap with vibrations is from one snapshot, so its difference from the gap at rest is noisy. A gap is at Γ. It passes over one filled level for every 20 anions, and up to as many empty ones that are spread over fewer than ten atoms. The optical permittivity is from r²SCAN in VASP.", "check_against_measurements": {"summary": "Barriers for holes were compared with 18 photoemission values from three groups, mostly of simple oxides on GaN. A change of insulator within one group's values was 0.63 eV off, against 1.03 eV for predicting no change, but among the metal oxides alone it was hardly better than predicting no change. Barriers for electrons failed the same check (1.6 eV off, no better than no change), and oxynitrides, the interface's own dipole and the other properties are unchecked.", "properties": {"barrier for holes": {"bar": "missed, with an error in a change of 0.63 eV, where 0.5 was allowed and predicting no change gives 1.03", "least_change_taken_as_resolved": "0.65 eV"}}, "failed": {"barrier for electrons": "an error in a change of 1.63 eV, against a bar of 0.50 and 1.60 for predicting no change"}}, "known_limit": "Against 12 measured cases on GaN and SiC, ten of this method's conduction edges were within about 0.8 eV, as often high as low. MgO's was about 3 eV too low, and that of an oxide of Al and Ti 1.5 eV too high. So a change in the barrier for electrons between insulators was no better than predicting none.", "caveats": ["By our own rule, a cell is partly crystallised if its cations' strongest Bragg peak is over half a perfect crystal's. Glassy ones have 0.15 to 0.4 of it, and some lie between.", "The hybrid's gaps of these glasses can miss those of real films by about 2 eV either way. Silica's is 9.9 eV against a measured 8.9 (Afanas'ev and Stesmans, 2000), and MgO's barriers on GaN are 2.3 eV for holes and 0.1 for electrons, against a measured 1.2 and 2.8 (Supardan and colleagues, 2019)."], "quench_ps": 13.8, "partly_crystallised": true, "density_g_cm3": 4.575, "optical_permittivity_zz": 4.19, "gap_ev": {"r2scan": 3.046, "hse06": 3.918, "dielectric_dependent_pbe0": 4.564, "dielectric_dependent_pbe0_with_vibrations": 4.606}, "cations": {"Ti": {"anions_around": 4.75, "median_bond_angstrom": 1.903}, "Y": {"anions_around": 5.875, "median_bond_angstrom": 2.294}}, "largest_force_left_ev_angstrom": 0.039, "structure_from_learned_potential": {"lattice_angstrom": [[11.442, 0.0, 0.0], [0.0, 11.442, 0.0], [0.0, 0.0, 11.442]], "sites_fractional": [["O", 0.0182, 0.2337, 0.945], ["O", 0.1405, 0.8575, 0.5852], ["O", 0.1253, 0.1916, 0.1721], ["N", 0.417, 0.7022, 0.8515], ["Ti", 0.6187, 0.3754, 0.4746], ["Y", 0.7273, 0.8671, 0.309], ["O", 0.8774, 0.9456, 0.4025], ["Ti", 0.5059, 0.1022, 0.5746], ["Y", 0.1748, 0.3414, 0.8768], ["O", 0.9966, 0.9514, 0.1205], ["O", 0.6004, 0.7608, 0.6533], ["Y", 0.0165, 0.0631, 0.3105], ["O", 0.6873, 0.9111, 0.8579], ["O", 0.8281, 0.7042, 0.3771], ["O", 0.4382, 0.1987, 0.7092], ["Ti", 0.7012, 0.591, 0.3725], ["Y", 0.9048, 0.5317, 0.6219], ["O", 0.9208, 0.7289, 0.6265], ["Y", 0.2856, 0.2396, 0.33], ["Y", 0.0298, 0.8646, 0.7363], ["N", 0.6119, 0.006, 0.4452], ["O", 0.345, 0.7666, 0.4636], ["Y", 0.8352, 0.902, 0.019], ["N", 0.4493, 0.2131, 0.4608], ["Y", 0.7777, 0.7736, 0.7396], ["Y", 0.998, 0.7787, 0.4521], ["Y", 0.579, 0.149, 0.3064], ["O", 0.2509, 0.9393, 0.0768], ["Ti", 0.7528, 0.1816, 0.086], ["O", 0.3887, 0.5462, 0.5832], ["O", 0.305, 0.6747, 0.2124], ["Y", 0.2502, 0.9518, 0.473], ["Y", 0.1649, 0.8056, 0.1911], ["Ti", 0.7689, 0.053, 0.7874], ["Y", 0.7151, 0.4634, 0.0686], ["Y", 0.5847, 0.5618, 0.6703], ["Y", 0.2207, 0.5319, 0.1111], ["N", 0.3222, 0.4564, 0.9608], ["Y", 0.0783, 0.2513, 0.5474], ["N", 0.882, 0.2385, 0.1651], ["O", 0.9285, 0.1814, 0.4404], ["Y", 0.2521, 0.6817, 0.6244], ["Y", 0.4502, 0.3458, 0.0994], ["Y", 0.2546, 0.8049, 0.9182], ["Y", 0.5203, 0.8384, 0.501], ["O", 0.5392, 0.4629, 0.828], ["O", 0.4165, 0.1701, 0.1996], ["O", 0.386, 0.9637, 0.8794], ["O", 0.9146, 0.7877, 0.8828], ["O", 0.564, 0.37, 0.6251], ["O", 0.8103, 0.088, 0.9517], ["N", 0.8584, 0.9707, 0.6909], ["N", 0.9827, 0.429, 0.7853], ["O", 0.2593, 0.172, 0.9406], ["O", 0.8616, 0.5705, 0.0234], ["Y", 0.2909, 0.0863, 0.7608], ["Ti", 0.8992, 0.3045, 0.8501], ["O", 0.0276, 0.4153, 0.2436], ["O", 0.206, 0.2589, 0.7004], ["Y", 0.1043, 0.0628, 0.0096], ["O", 0.5089, 0.2136, 0.9625], ["N", 0.1668, 0.1222, 0.4312], ["O", 0.5437, 0.4678, 0.3691], ["O", 0.5333, 0.5205, 0.0624], ["Y", 0.7916, 0.0759, 0.5223], ["Y", 0.5914, 0.2749, 0.8051], ["O", 0.6406, 0.2857, 0.1536], ["O", 0.1169, 0.8984, 0.3456], ["O", 0.2229, 0.3624, 0.4698], ["O", 0.1294, 0.6929, 0.0337], ["O", 0.3111, 0.4128, 0.232], ["O", 0.103, 0.6158, 0.5358], ["O", 0.7598, 0.5863, 0.7423], ["N", 0.7705, 0.5056, 0.2526], ["O", 0.7576, 0.3204, 0.9393], ["O", 0.8416, 0.212, 0.7347], ["Y", 0.1206, 0.502, 0.3908], ["Y", 0.5122, 0.8658, 0.7906], ["O", 0.1456, 0.9686, 0.8433], ["N", 0.4083, 0.9753, 0.616], ["O", 0.7041, 0.2484, 0.4187], ["N", 0.5867, 0.7186, 0.3604], ["Y", 0.3651, 0.3469, 0.5983], ["O", 0.7849, 0.7876, 0.1509], ["Y", 0.4185, 0.6163, 0.352], ["Y", 0.8604, 0.3478, 0.345], ["Y", 0.0016, 0.6039, 0.9061], ["Ti", 0.4473, 0.5531, 0.9241], ["N", 0.7312, 0.4908, 0.507], ["O", 0.9807, 0.4122, 0.4838], ["O", 0.6467, 0.1032, 0.6848], ["O", 0.0618, 0.6662, 0.293], ["Ti", 0.0249, 0.3084, 0.1216], ["O", 0.7022, 0.0495, 0.1734], ["O", 0.1458, 0.7112, 0.7889], ["Y", 0.3945, 0.0739, 0.0325], ["Y", 0.8988, 0.6388, 0.1961], ["O", 0.0788, 0.4371, 0.0211]]}, "structure_after_r2scan": {"lattice_angstrom": [[11.556, 0.029, -0.227], [0.029, 11.296, 0.389], [-0.227, 0.389, 11.507]], "sites_fractional": [["O", 0.0173, 0.225, 0.9457], ["O", 0.1405, 0.8579, 0.5881], ["O", 0.1251, 0.1801, 0.1716], ["N", 0.4052, 0.7017, 0.8329], ["Ti", 0.6285, 0.3767, 0.4808], ["Y", 0.719, 0.8796, 0.3062], ["O", 0.8753, 0.9517, 0.3993], ["Ti", 0.506, 0.1021, 0.5754], ["Y", 0.1683, 0.3383, 0.8701], ["O", 0.0068, 0.9295, 0.1068], ["O", 0.6026, 0.7603, 0.6563], ["Y", 0.017, 0.0716, 0.3148], ["O", 0.6937, 0.907, 0.8509], ["O", 0.8168, 0.7117, 0.3766], ["O", 0.4446, 0.1946, 0.7062], ["Ti", 0.6948, 0.5979, 0.3738], ["Y", 0.9117, 0.5349, 0.6203], ["O", 0.9203, 0.7376, 0.6254], ["Y", 0.2898, 0.239, 0.3224], ["Y", 0.0322, 0.8685, 0.7353], ["N", 0.6134, 0.0076, 0.4456], ["O", 0.3423, 0.7737, 0.4687], ["Y", 0.8406, 0.9006, 0.0075], ["N", 0.4521, 0.2167, 0.4576], ["Y", 0.7816, 0.7745, 0.7372], ["Y", 0.9926, 0.786, 0.4515], ["Y", 0.5781, 0.1611, 0.3079], ["O", 0.2611, 0.9242, 0.0826], ["Ti", 0.7474, 0.1853, 0.0879], ["O", 0.3901, 0.5492, 0.5769], ["O", 0.2584, 0.6261, 0.2642], ["Y", 0.2498, 0.9523, 0.476], ["Y", 0.1547, 0.7988, 0.1966], ["Ti", 0.7667, 0.0563, 0.7857], ["Y", 0.7081, 0.4719, 0.0677], ["Y", 0.599, 0.5588, 0.6666], ["Y", 0.2256, 0.5166, 0.1078], ["N", 0.3148, 0.4542, 0.9424], ["Y", 0.0892, 0.2575, 0.5366], ["N", 0.8822, 0.2357, 0.1698], ["O", 0.9344, 0.1837, 0.4437], ["Y", 0.251, 0.6839, 0.6349], ["Y", 0.4496, 0.3318, 0.0748], ["Y", 0.2564, 0.8021, 0.919], ["Y", 0.5194, 0.841, 0.5], ["O", 0.5396, 0.4557, 0.8226], ["O", 0.4172, 0.1558, 0.198], ["O", 0.3948, 0.9553, 0.8855], ["O", 0.9195, 0.7859, 0.8801], ["O", 0.5687, 0.3682, 0.6248], ["O", 0.7961, 0.0902, 0.9566], ["N", 0.8657, 0.9866, 0.6966], ["N", 0.9813, 0.428, 0.7906], ["O", 0.2707, 0.1672, 0.9444], ["O", 0.8628, 0.5762, 0.03], ["Y", 0.2988, 0.0885, 0.7661], ["Ti", 0.8928, 0.3074, 0.86], ["O", 0.0425, 0.4029, 0.2469], ["O", 0.2098, 0.2633, 0.697], ["Y", 0.1177, 0.0568, 0.013], ["O", 0.5248, 0.193, 0.9617], ["N", 0.1683, 0.1265, 0.4315], ["O", 0.5438, 0.4716, 0.3787], ["O", 0.5246, 0.5224, 0.0458], ["Y", 0.7929, 0.0768, 0.5176], ["Y", 0.6024, 0.2693, 0.8044], ["O", 0.6385, 0.2935, 0.1497], ["O", 0.1176, 0.9025, 0.3441], ["O", 0.2318, 0.3704, 0.4536], ["O", 0.1428, 0.6882, 0.0378], ["O", 0.3316, 0.3867, 0.2016], ["O", 0.103, 0.6177, 0.5398], ["O", 0.7689, 0.5846, 0.7444], ["N", 0.7592, 0.5129, 0.2546], ["O", 0.7605, 0.3307, 0.9511], ["O", 0.8068, 0.2306, 0.7521], ["Y", 0.1202, 0.5216, 0.3855], ["Y", 0.5126, 0.8649, 0.7859], ["O", 0.1515, 0.9689, 0.8438], ["N", 0.4103, 0.9727, 0.619], ["O", 0.7111, 0.2536, 0.4202], ["N", 0.5769, 0.7242, 0.3634], ["Y", 0.3707, 0.3482, 0.591], ["O", 0.7654, 0.8052, 0.1451], ["Y", 0.4116, 0.6131, 0.381], ["Y", 0.8649, 0.3514, 0.3428], ["Y", 0.0032, 0.6028, 0.9126], ["Ti", 0.4405, 0.548, 0.9039], ["N", 0.7326, 0.4982, 0.5141], ["O", 0.9806, 0.4203, 0.4808], ["O", 0.6474, 0.0985, 0.6763], ["O", 0.0334, 0.6811, 0.297], ["Ti", 0.025, 0.3029, 0.1253], ["O", 0.6929, 0.0587, 0.1841], ["O", 0.1419, 0.7087, 0.7934], ["Y", 0.4092, 0.0547, 0.0407], ["Y", 0.8775, 0.6551, 0.1962], ["O", 0.0818, 0.4299, 0.0204]]}, "run_times": ["r²SCAN and HSE06 on the channel's crystal in our DFT code (4 atoms): 11 s on 16 vCPUs (Intel Xeon).", "melt, quench and vibrations of the glass with PET-MAD, 6 runs (98 atoms): 692 to 1,966 s each on 4 vCPUs (AMD EPYC, Intel Xeon).", "r²SCAN relaxation of the glass in our DFT code, 6 runs (98 atoms): 188 to 644 s each on 16 vCPUs (Intel Xeon).", "levels of the glass in our DFT code, once with HSE06 and twice with dielectric-dependent PBE0, 6 runs (98 atoms): 347 to 699 s each on 16 vCPUs (Intel Xeon).", "melt and quench of the insulator on the channel with PET-MAD, 10 runs (284 atoms): 998 to 2,232 s each on 16 vCPUs (AMD EPYC).", "r²SCAN relaxation of the stack in our DFT code, 10 runs (374 atoms): 447 to 1,255 s each on 16 vCPUs (Intel Xeon)."]}